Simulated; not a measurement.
{"series": "Guests put into the same voids of amorphous Ta₅₀Si₂₀N₃₀, in which only the guest changes", "guest": "Y", "host": "amorphous Ta₅₀Si₂₀N₃₀", "what": "One extra Y atom, put in turn into each cell's roomiest void and the roomiest that lies 4.5 Å or more from that, and the lowest way that was found out of the place in which it comes to rest. That can be the site of a host atom, which it has pushed away. These are single hops, often uphill or with neighbours moving too, and not a path across the film.", "method": "Plane-wave PAW DFT in our DFT code, in neutral cells at the host's own lattice, with a Gaussian smearing of 0.1 eV and no vibrational terms. r²SCAN relaxed the atoms to about 0.025 eV/Å, and ran climbing-image elastic bands to 0.06, at the one k-point (¼, ¼, ¼) and without the program's default test that a top has only one unstable direction. Its energies are single points with a search for lower electronic states, on a shifted 2×2×2 mesh, with a smooth cutoff centred on 510 eV, and are extrapolated to no smearing. PBEsol and RPBE have the same structures, scaled to the host's volume in that functional, with no relaxation or search of their own, so a very low barrier can come out negative. They start from r²SCAN's state, or for a foreign guest from V to Ni afresh, with a moment on it.", "search": "The learned potential PET-MAD-S 1.6 let the guest fall, up to six times, to any lower state that it found within 2 Å or behind a barrier under 0.3 eV. It then pulled it in up to 16 directions until it rested in a well 2 Å or more away, and relaxed up to six of those paths. r²SCAN ran up to four of the lowest. From r²SCAN's start, another learned potential then made bands to up to 32 points around the guest, and r²SCAN ran up to three of the lowest. Where r²SCAN met a lower start, both searches proposed again from there, for up to six rounds in all. r²SCAN's lowest band from the last start that moves the guest 1.8 Å or more is given, with any that ends in a well preferred.", "definitions": "The solution energy is the cell's with the guest, less the host's and that of an atom of the guest's element. Where the host relaxed to a lower state once the guest was taken out, that state is the reference (host_settled_by_eV). The barrier is the path's top over its start, and the top over the element is the sum of those two. Any settling of the glass along the path counts in its top and end. Where the guest's resting place includes the chief moves of a still lower state, which the same cell reached once a guest was taken out in another run, that one is the reference (host_settled_in_another_run_by_eV). An element's reference is its crystal, relaxed in each functional: hexagonal close-packed Y (μB an atom: 0.7 in r²SCAN, though the real metal is no magnet). A rate is (kT/h) exp(−barrier/kT), with that prefactor assumed, for a guest that is already at the start. It ignores the hop back, and so is no rate of diffusion. Neighbours lie within 0.45 Å of the sum of the two covalent radii. Charges and volumes are Bader's, and are null where the program warned of unstable basins at or beside the guest, and for Be, whose charges proved erratic. Moments are Hirshfeld's, and in a host that is otherwise no magnet a small one on the cell alone may be an artefact. atoms_near lists those within 3.6 Å of the guest, by their x, y and z from it in Å. band is at the one k-point, and gives each image's distance of the guest from its start in Å, and its energy in eV. Of the other bands, an unfinished one was usually stopped as too high, so its top is no saddle, and one to no well ends under 0.05 eV below its top. band's_warnings are the program's own codes. estimated_change_at_a_relaxed_volume_eV comes from the pressures and the bulk modulus, and isn't included in any value.", "lab_check": "This missed its check. It rests on three loose measurements of Cu's activation energy, with a mark of 25% on average. The last probably includes the energy of solution, and our mean top over the element is 58% under it. We found no value that we could use for amorphous Ta–N, Ta–Si–N, Ti–Si–N, W–N or a carbide. In 32 scored cases in metallic glasses the same barrier was on average 53% off, and too low in all. So these single hops' barriers and rates shouldn't be taken for those of long-range diffusion. No solution energy was checked.", "known_errors": "Sites differ, so in nitrides and carbides a case's mean solution energy has a standard error of about 0.24 eV (34% of its typical size), and its mean barrier one of 0.23 eV (18%). In other hosts those are 0.16 eV (26%) and 0.18 eV (16%). A missed path leaves a barrier too high, and a missed site leaves a solution energy too high and usually its barrier too low. A settling of the glass that no run exposed counts as binding, and leaves a solution energy too low. The later rounds of the search lowered the first round's top by over 0.1 eV in 161 of 791 voids. In 5% of hops the motion across the top is chiefly the host's, so the barrier of the guest's own step may differ. In 15 cases, a search twice as hard from another seed moved 90 solution energies by a mean of 0.24 eV (31% of their mean size): 22 down and 14 up by over 0.1 eV, and at worst by 2.0. It moved 88 barriers by a mean of 0.29 eV (22% of their mean size): 22 down and 24 up by over 0.1 eV, and at worst by 2.5. It moved those 15 cases' mean barriers by a mean of 0.16 eV (12% of their mean size). Going from the one k-point to the mesh moved 1309 barriers of voids and vacancies by a mean of 0.05 eV (5% of their mean size), and a 3×3×3 mesh then moved 16 voids' barriers by a mean of 0.02 eV (1% of their mean size). VASP's r²SCAN, on the same structures, differed from 23 barriers by a mean of 0.005 eV (0.5% of their mean size). The test of a top's order left 13 voids' barriers unchanged, 12 of them in metallic glasses. Three more, in trial cells of nitrides, gave no comparison, as the repeat found a lower start. No larger cell was tried.", "the_host": {"cells": "3 periodic cells with no surface, chosen from four or five for a low energy and no strong Bragg peak, though so small a cell can be partly ordered or demixed. Learned potentials quenched them from the melt (NEP89, under 1 GPa, at about 9, 30 and 100 K/ps), with springs to keep hot anions from pairing. The learned PET-MAD-S 1.6 annealed each briefly and kept whichever of 750 or more local disturbances, swaps of unlike atoms among them, lowered it, and r²SCAN relaxed it to about zero stress. Such a glass can still settle further, and a deposited film can be more porous, less pure or crystalline.", "atoms_in_a_cell": {"N": 33, "Si": 22, "Ta": 55}, "in_r²SCAN_without_spin": {"density_g_cm3": 12.28, "one_cell's_rough_bulk_modulus_GPa": 220, "states_at_the_Fermi_level_per_eV_and_atom": 0.37, "mean_Bader_charges_e": {"N": -1.72, "Si": -0.85, "Ta": 1.37}}}, "over_the_voids": {"top_over_the_element_eV": {"count": 6, "mean": {"r²SCAN": 1.7, "PBEsol": 1.65, "RPBE": 1.66}, "r²SCAN's_range": [0.63], "r²SCAN's_standard_error": 0.39, "methods'_agreement_beyond_0.05_eV": {"on_each_member's_sign": {"agree": 6, "disagree": 0}, "on_each_pair's_order": {"agree": 14, "disagree": 1}}}}, "voids": [{"cell": 1, "doubts": ["Some of these results are doubtful; see the notes after them."], "top_over_the_element_eV": {"r²SCAN": 0.63, "PBEsol": 0.53, "RPBE": 0.57}, "in_r²SCAN": {"start's_distance_from_the_void_Å": 0.6, "at_the_start": {"neighbours": {"N": {"count": 2, "shortest_Å": 2.33, "mean_Å": 2.44}, "Si": {"count": 4, "shortest_Å": 2.58, "mean_Å": 2.81}, "Ta": {"count": 8, "shortest_Å": 2.89, "mean_Å": 3.27}}, "charge_e": 1.49, "volume_Å³": 13.8, "moment_μB": 0.0, "atoms_near": "N -0.36 1.88 1.32; N -0.89 2.10 -1.14; Si 0.17 -0.68 -2.48; Si -0.91 -2.17 1.48; Ta -1.20 0.50 2.58; Si -2.89 -0.30 0.43; Si 2.13 0.95 1.80; Ta -2.24 0.60 -1.94; Ta 2.66 0.48 -1.57; Ta 0.69 3.06 0.12; Ta 1.45 -1.59 2.30; Ta -2.36 2.34 0.52; N 1.84 2.48 -1.60; Ta 0.28 1.82 -2.98; Si 3.33 -1.10 0.41"}, "host_atoms_displaced_over_1_Å_at_the_start": {"Si": 1}, "rise_in_the_cell's_pressure_on_insertion_GPa": 3.45, "estimated_change_at_a_relaxed_volume_eV": {"solution_energy": -0.24, "barrier": -0.01}, "at_the_top": {"neighbours": {"N": {"count": 2, "shortest_Å": 2.39, "mean_Å": 2.61}, "Si": {"count": 4, "shortest_Å": 2.57, "mean_Å": 2.83}, "Ta": {"count": 8, "shortest_Å": 2.9, "mean_Å": 3.32}}, "charge_e": 1.48, "volume_Å³": 14.3, "moment_μB": 0.0, "atoms_near": "N -0.27 2.04 1.22; Si 0.25 -0.38 -2.53; Si -0.69 -2.30 1.47; N -0.85 2.40 -1.23; Ta -1.07 0.76 2.58; Si -2.90 0.03 0.32; Si 2.21 1.14 1.71; Ta -2.15 0.87 -2.00; Ta 1.57 -1.39 2.28; Ta 2.72 0.75 -1.56; Ta 0.74 3.25 0.04; Ta -2.29 2.58 0.48; Si 3.43 -0.87 0.38"}, "moving_most_across_the_top": "N, 5.9 Å from the guest", "at_the_end": {"neighbours": {"N": {"count": 1, "shortest_Å": 2.66, "mean_Å": 2.66}, "Si": {"count": 7, "shortest_Å": 2.73, "mean_Å": 3.03}, "Ta": {"count": 8, "shortest_Å": 3.04, "mean_Å": 3.49}}, "charge_e": 1.57, "volume_Å³": 15.0, "moment_μB": 0.0}, "jump_Å": 2.69, "neighbours_left_behind": 7, "other_atoms_that_moved_over_1_Å": ["Si 1.6", "Si 1.5", "Ta 1.4", "N 1.2", "Ta 1.1"], "band": [[0.0, 0.0], [0.2, 0.67], [0.2, 0.22], [0.1, 0.16], [0.2, -0.21], [0.7, 0.18], [1.9, 0.41], [2.6, 0.03], [2.7, -0.25], [2.7, -0.24], [2.7, 0.54]], "band's_warnings": ["neb_end_point"], "other_bands'_tops_eV": ["0.67", "1.62 (unfinished)", "1.64 (unfinished)", "3.73 (unfinished)"], "moved_with_spin": false, "rise_in_the_cell's_pressure_from_start_to_top_GPa": 0.1}, "notes_on_the_results": {"doubts": ["The motion across the top is chiefly that of other atoms, so the barrier of the hopping atom's own step may differ."]}}, {"cell": 1, "doubts": ["Some of these results are doubtful; see the notes after them."], "top_over_the_element_eV": {"r²SCAN": 2.18, "PBEsol": 1.88, "RPBE": 2.1}, "in_r²SCAN": {"start's_distance_from_the_void_Å": 1.4, "at_the_start": {"neighbours": {"N": {"count": 3, "shortest_Å": 2.51, "mean_Å": 2.6}, "Si": {"count": 3, "shortest_Å": 2.76, "mean_Å": 2.87}, "Ta": {"count": 10, "shortest_Å": 2.92, "mean_Å": 3.3}}, "charge_e": 1.49, "volume_Å³": 13.9, "moment_μB": 0.0, "atoms_near": "N -0.90 2.03 -1.17; N 0.93 -0.48 2.29; Si 1.80 -0.65 -1.99; N -0.37 -2.74 -0.17; Si -2.82 -0.29 0.17; Ta 0.66 -2.29 1.69; Ta -1.03 2.63 0.88; Si 2.94 0.52 0.38; Ta -1.08 -1.84 -2.17; Ta 1.45 1.52 2.32; Ta -0.01 0.93 -3.03; Ta -1.88 0.44 2.65; N 0.96 3.08 0.69"}, "host_atoms_displaced_over_1_Å_at_the_start": {"Ta": 1}, "rise_in_the_cell's_pressure_on_insertion_GPa": 2.36, "estimated_change_at_a_relaxed_volume_eV": {"solution_energy": -0.11, "barrier": -0.12}, "at_the_top": {"neighbours": {"N": {"count": 3, "shortest_Å": 2.37, "mean_Å": 2.47}, "Si": {"count": 2, "shortest_Å": 2.69, "mean_Å": 2.85}, "Ta": {"count": 12, "shortest_Å": 2.85, "mean_Å": 3.43}}, "charge_e": 1.54, "volume_Å³": 14.4, "moment_μB": 0.0, "atoms_near": "N 0.53 -0.83 2.16; N 0.41 2.32 0.67; N -1.51 1.69 -1.23; Si 1.14 -1.10 -2.18; Ta -1.70 2.14 0.84; Ta 0.91 1.14 2.60; Si -2.95 -0.63 0.17; Ta 0.08 -2.63 1.52; Ta 0.46 2.73 -1.55; Ta -0.71 0.64 -3.05; Ta -1.83 -1.93 -1.89; Ta 2.52 2.28 0.35; N -0.98 -3.33 -0.29"}, "moving_most_across_the_top": "Si, 4.5 Å from the guest", "at_the_end": {"neighbours": {"N": {"count": 1, "shortest_Å": 2.39, "mean_Å": 2.39}, "Si": {"count": 5, "shortest_Å": 2.81, "mean_Å": 2.96}, "Ta": {"count": 9, "shortest_Å": 2.91, "mean_Å": 3.35}}, "charge_e": 1.47, "volume_Å³": 14.6, "moment_μB": 0.0}, "jump_Å": 3.41, "neighbours_left_behind": 11, "other_atoms_that_moved_over_1_Å": ["Si 3.2", "Si 1.5"], "band": [[0.0, 0.0], [0.5, 0.03], [0.6, 0.4], [0.8, 0.74], [0.7, 1.44], [0.8, 0.99], [1.1, 0.85], [1.6, 1.02], [2.2, 1.0], [2.9, 0.62], [3.4, 0.32]], "other_bands'_tops_eV": ["1.57", "1.86", "4.42 (unfinished)", "5.31 (unfinished)"], "moved_with_spin": false, "rise_in_the_cell's_pressure_from_start_to_top_GPa": 1.01}, "notes_on_the_results": {"doubts": ["The motion across the top is chiefly that of other atoms, so the barrier of the hopping atom's own step may differ."]}}, {"cell": 2, "top_over_the_element_eV": {"r²SCAN": 1.08, "PBEsol": 1.27, "RPBE": 0.98}, "in_r²SCAN": {"start's_distance_from_the_void_Å": 1.0, "at_the_start": {"neighbours": {"N": {"count": 6, "shortest_Å": 2.26, "mean_Å": 2.44}, "Si": {"count": 3, "shortest_Å": 2.97, "mean_Å": 3.11}, "Ta": {"count": 8, "shortest_Å": 2.91, "mean_Å": 3.35}}, "charge_e": 1.91, "volume_Å³": 12.6, "moment_μB": 0.0, "atoms_near": "N -1.56 1.64 0.02; N 1.39 1.28 1.35; N -1.37 -2.03 -0.07; N 1.36 -2.02 -0.54; N -0.84 -0.43 2.38; N -0.94 -0.35 -2.36; Ta -0.28 -2.24 -1.84; Si 1.83 1.18 -2.02; Ta 1.15 0.02 2.91; Si 1.34 -2.58 1.21; Ta -1.25 1.76 -2.34; Si -0.57 3.16 -0.12; Ta -1.96 1.41 2.17; Ta -2.57 -1.39 1.47; Ta 3.05 1.56 0.30; N 3.53 -0.34 -0.47"}, "host_atoms_displaced_over_1_Å_at_the_start": {"N": 2, "Si": 1, "Ta": 3}, "rise_in_the_cell's_pressure_on_insertion_GPa": 2.85, "estimated_change_at_a_relaxed_volume_eV": {"solution_energy": -0.18, "barrier": -0.2}, "at_the_top": {"neighbours": {"N": {"count": 3, "shortest_Å": 2.17, "mean_Å": 2.23}, "Si": {"count": 2, "shortest_Å": 3.05, "mean_Å": 3.16}, "Ta": {"count": 8, "shortest_Å": 2.95, "mean_Å": 3.35}}, "charge_e": 1.77, "volume_Å³": 14.3, "moment_μB": 0.0, "atoms_near": "N -0.14 1.82 1.18; N 0.47 -0.60 -2.09; N 0.01 -2.27 0.43; Ta -1.17 -1.70 2.12; Ta 0.37 2.08 -2.10; Ta 1.25 -2.37 -1.35; Si 0.88 2.91 0.27; N 0.59 -0.69 3.04; Ta -0.43 1.12 2.99; Ta -1.79 2.68 0.21; Si -2.11 1.12 -2.22; N 2.75 1.16 1.69; Si -3.20 -1.37 0.24; N 2.84 -2.12 -0.07"}, "moving_most_across_the_top": "the guest", "at_the_end": {"neighbours": {"N": {"count": 3, "shortest_Å": 2.27, "mean_Å": 2.29}, "Si": {"count": 2, "shortest_Å": 2.72, "mean_Å": 2.75}, "Ta": {"count": 10, "shortest_Å": 2.92, "mean_Å": 3.26}}, "charge_e": 1.65, "volume_Å³": 12.8, "moment_μB": 0.0}, "jump_Å": 2.83, "neighbours_left_behind": 10, "other_atoms_that_moved_over_1_Å": ["Si 1.5", "Si 1.1"], "band": [[0.0, 0.0], [0.1, 0.1], [0.1, 0.01], [0.3, 0.48], [0.8, 1.83], [1.6, 2.85], [2.3, 2.26], [2.7, 1.34], [2.8, 1.25]], "other_bands'_tops_eV": ["2.85", "8.59 (unfinished)"], "moved_with_spin": false, "rise_in_the_cell's_pressure_from_start_to_top_GPa": 1.32}}, {"cell": 2, "took_the_site_of_a_host_atom": "Ta", "top_over_the_element_eV": {"PBEsol": 3.3, "RPBE": 2.83}, "host_settled_in_another_run_by_eV": {"r²SCAN": 0.66}, "in_r²SCAN": {"start's_distance_from_the_void_Å": 2.1, "at_the_start": {"neighbours": {"N": {"count": 3, "shortest_Å": 2.23, "mean_Å": 2.26}, "Si": {"count": 2, "shortest_Å": 2.79, "mean_Å": 3.06}, "Ta": {"count": 13, "shortest_Å": 3.0, "mean_Å": 3.44}}, "charge_e": 1.74, "volume_Å³": 13.2, "moment_μB": 0.0, "atoms_near": "N 0.74 1.17 1.74; N -0.35 -2.07 0.76; N 0.91 0.13 -2.14; Si -2.55 -0.02 -1.14; Ta -1.40 -2.42 -1.08; Ta 2.82 0.29 -1.10; N 0.18 3.05 -0.38; Ta -0.66 2.60 1.60; N -1.89 1.01 2.39; Ta 2.66 0.69 1.75; Si 2.75 -1.78 0.54; Ta -0.90 -0.52 -3.23; Ta 1.00 -2.11 2.47; Ta 0.45 2.28 -2.48; Ta 1.76 -2.01 -2.13; Ta -1.91 2.74 -0.91; Ta -0.09 0.52 3.47"}, "host_atoms_displaced_over_1_Å_at_the_start": {"N": 2, "Ta": 2}, "rise_in_the_cell's_pressure_on_insertion_GPa": 2.08, "estimated_change_at_a_relaxed_volume_eV": {"solution_energy": -0.04, "barrier": -0.4}, "at_the_top": {"neighbours": {"N": {"count": 4, "shortest_Å": 2.16, "mean_Å": 2.45}, "Si": {"count": 1, "shortest_Å": 2.8, "mean_Å": 2.8}, "Ta": {"count": 10, "shortest_Å": 2.75, "mean_Å": 3.38}}, "charge_e": 1.65, "volume_Å³": 13.7, "moment_μB": 0.0, "atoms_near": "N -1.49 1.57 -0.04; N -0.40 -0.41 2.10; N -0.18 -1.92 -1.52; Ta 1.74 -2.05 -0.55; Ta -0.96 1.12 -2.33; Si 2.02 0.31 -1.92; N 2.16 0.68 1.94; Ta -2.12 0.79 1.98; Ta 1.45 -1.35 2.26; Ta 3.31 0.10 0.29"}, "moving_most_across_the_top": "the guest", "at_the_end": {"neighbours": {"N": {"count": 4, "shortest_Å": 2.17, "mean_Å": 2.43}, "Si": {"count": 3, "shortest_Å": 2.76, "mean_Å": 2.97}, "Ta": {"count": 8, "shortest_Å": 2.95, "mean_Å": 3.11}}, "charge_e": 1.63, "volume_Å³": 12.6, "moment_μB": 0.0}, "jump_Å": 3.58, "neighbours_left_behind": 13, "other_atoms_that_moved_over_1_Å": ["Si 3.6", "Ta 1.6", "Si 1.3", "N 1.1", "Si 1.0"], "band": [[0.0, 0.0], [0.0, 0.7], [0.1, 1.65], [0.1, 1.49], [0.2, 1.77], [0.2, 1.99], [0.2, 1.52], [1.2, 3.67], [2.3, 5.05], [3.2, 3.66], [3.6, 2.54]], "other_bands'_tops_eV": ["5.54"], "moved_with_spin": false, "rise_in_the_cell's_pressure_from_start_to_top_GPa": 3.08}}, {"cell": 3, "top_over_the_element_eV": {"r²SCAN": 2.38, "PBEsol": 2.07, "RPBE": 2.42}, "in_r²SCAN": {"start's_distance_from_the_void_Å": 1.6, "at_the_start": {"neighbours": {"N": {"count": 3, "shortest_Å": 2.26, "mean_Å": 2.31}, "Si": {"count": 2, "shortest_Å": 2.63, "mean_Å": 2.63}, "Ta": {"count": 11, "shortest_Å": 2.99, "mean_Å": 3.27}}, "charge_e": 1.58, "volume_Å³": 12.6, "moment_μB": 0.0, "atoms_near": "N -2.16 0.55 0.39; N 0.59 0.27 2.23; N -0.82 -2.17 0.38; Si 2.43 -0.86 -0.53; Si 0.67 1.47 -2.08; Ta -0.15 -1.75 2.42; Ta 0.33 -2.63 -1.42; Ta -1.49 1.03 2.40; Ta -1.93 1.93 -1.28; Ta 1.36 2.23 1.83; Ta -2.71 -1.42 0.95; Ta -0.89 -0.22 -3.16; Ta 2.70 -0.36 1.87; Si 1.98 -2.77 0.99"}, "host_atoms_displaced_over_1_Å_at_the_start": {"Si": 2}, "rise_in_the_cell's_pressure_on_insertion_GPa": 2.95, "estimated_change_at_a_relaxed_volume_eV": {"solution_energy": -0.2, "barrier": -0.04}, "at_the_top": {"neighbours": {"N": {"count": 3, "shortest_Å": 2.19, "mean_Å": 2.34}, "Si": {"count": 3, "shortest_Å": 2.75, "mean_Å": 3.0}, "Ta": {"count": 10, "shortest_Å": 2.69, "mean_Å": 3.36}}, "charge_e": 1.54, "volume_Å³": 13.6, "moment_μB": 0.0}, "moving_most_across_the_top": "Ta, 8.0 Å from the guest", "at_the_end": {"neighbours": {"N": {"count": 3, "shortest_Å": 2.24, "mean_Å": 2.37}, "Si": {"count": 3, "shortest_Å": 2.67, "mean_Å": 2.88}, "Ta": {"count": 8, "shortest_Å": 2.77, "mean_Å": 3.15}}, "charge_e": 1.56, "volume_Å³": 13.1, "moment_μB": 0.0}, "jump_Å": 2.79, "neighbours_left_behind": 9, "other_atoms_that_moved_over_1_Å": ["Ta 2.2", "Si 1.8", "Si 1.3", "Si 1.0"], "band": [[0.0, 0.0], [0.2, 0.85], [1.2, 2.12], [1.6, 2.42], [1.8, 2.72], [2.0, 2.76], [2.1, 2.54], [2.1, 2.36], [2.2, 2.31], [2.8, 2.18], [2.8, 1.85]], "other_bands'_tops_eV": ["2.84", "4.10 (unfinished)"], "moved_with_spin": false, "rise_in_the_cell's_pressure_from_start_to_top_GPa": 0.3}}, {"cell": 3, "top_over_the_element_eV": {"r²SCAN": 0.89, "PBEsol": 0.87, "RPBE": 1.08}, "host_settled_in_another_run_by_eV": {"r²SCAN": 0.23}, "in_r²SCAN": {"start's_distance_from_the_void_Å": 2.2, "at_the_start": {"neighbours": {"N": {"count": 4, "shortest_Å": 2.23, "mean_Å": 2.46}, "Si": {"count": 2, "shortest_Å": 2.9, "mean_Å": 2.95}, "Ta": {"count": 10, "shortest_Å": 2.86, "mean_Å": 3.37}}, "charge_e": 1.74, "volume_Å³": 13.6, "moment_μB": 0.0, "atoms_near": "N -1.52 -1.16 -1.16; N -0.20 1.49 -1.84; N -1.18 -1.20 1.71; N -1.62 1.62 1.69; Ta 0.45 1.77 2.20; Si -1.97 -2.10 0.36; Si 2.90 -0.15 -0.73; Ta 0.64 2.92 -0.70; Ta -1.11 -0.03 -2.92; Ta -0.20 -2.82 -1.60; Ta 2.83 0.02 1.75; Ta 0.49 -1.09 3.13; Ta 2.17 -2.57 0.09"}, "host_atoms_displaced_over_1_Å_at_the_start": {"N": 2, "Si": 2, "Ta": 1}, "rise_in_the_cell's_pressure_on_insertion_GPa": 2.7, "estimated_change_at_a_relaxed_volume_eV": {"solution_energy": -0.16, "barrier": -0.02}, "at_the_top": {"neighbours": {"N": {"count": 6, "shortest_Å": 2.22, "mean_Å": 2.31}, "Si": {"count": 1, "shortest_Å": 3.35, "mean_Å": 3.35}, "Ta": {"count": 9, "shortest_Å": 2.95, "mean_Å": 3.18}}, "charge_e": 1.85, "volume_Å³": 11.7, "moment_μB": 0.0, "atoms_near": "N 0.05 0.30 2.20; N 0.69 2.16 0.19; N -2.14 -0.77 0.38; N -1.11 -0.25 -2.03; N 0.35 -2.26 -0.58; N 1.41 0.54 -1.82; Ta 2.56 1.42 -0.34; Ta 0.77 -1.43 -2.48; Ta -2.07 0.49 2.10; Ta -1.68 -2.18 -1.19; Ta -0.33 1.73 -2.44; Ta 2.09 -0.01 2.22; Si 0.08 -3.23 0.90; Ta 0.54 2.45 2.23; Ta -3.23 0.40 -1.00; N -2.15 2.25 -1.38; N 0.75 -2.39 2.38; Si 3.18 -1.37 0.11; N -1.64 2.61 1.84"}, "moving_most_across_the_top": "Ta, 3.1 Å from the guest", "at_the_end": {"neighbours": {"N": {"count": 7, "shortest_Å": 2.35, "mean_Å": 2.51}, "Ta": {"count": 12, "shortest_Å": 2.99, "mean_Å": 3.4}}, "charge_e": 1.95, "volume_Å³": 12.8, "moment_μB": 0.0}, "jump_Å": 3.81, "neighbours_left_behind": 11, "other_atoms_that_moved_over_1_Å": ["N 1.8", "Si 1.6", "Ta 1.6", "Si 1.6", "Ta 1.5", "N 1.3", "Ta 1.2", "N 1.1", "Si 1.1"], "band": [[0.0, 0.0], [1.2, 0.2], [1.5, 0.31], [1.8, 0.51], [2.0, 0.55], [2.4, 0.82], [3.0, 0.09], [3.6, -1.22], [3.9, -1.6], [3.9, -1.77], [3.8, -1.52]], "band's_warnings": ["neb_end_point"], "other_bands'_tops_eV": ["1.16 (unfinished)", "2.57 (unfinished)", "3.71 (unfinished)"], "moved_with_spin": false, "rise_in_the_cell's_pressure_from_start_to_top_GPa": 0.15}}], "run_times": ["a search for paths on the learned potential PET-MAD-S 1.6 (111 atoms): 3,868 s on 16 vCPUs (Intel Xeon).", "r²SCAN relaxations and elastic bands in our DFT code, for a guest in a void, 13 runs (111 atoms): 40 to 164 s each on one H100.", "searches for saddles and their ends with a learned potential, and not DFT, 6 runs (111 atoms): 7 to 101 s each on one shared H100.", "a search for paths on the learned potential PET-MAD-S 1.6, 2 runs (111 atoms): 951 to 2,126 s each on 4 vCPUs (AMD EPYC, Intel Xeon).", "searches for lower electronic states, and single points in r²SCAN, PBEsol and RPBE, in our DFT code, 8 runs (110 to 111 atoms): 38 to 131 s each on one H100.", "r²SCAN relaxation of an element's crystal in our DFT code (2 atoms): 22 s on 8 vCPUs (AMD EPYC).", "PBEsol relaxation of an element's crystal in our DFT code (2 atoms): 14 s on 8 vCPUs (AMD EPYC).", "RPBE relaxation of an element's crystal in our DFT code (2 atoms): 13 s on 8 vCPUs (AMD EPYC).", "searches for lower electronic states, and single points in r²SCAN, PBEsol and RPBE, in our DFT code, 3 runs (110 atoms): 40 to 50 s each on one H200."]}